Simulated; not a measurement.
{"formula": "Mg2Ag6Ga", "space_group": "P4_2/mnm", "property": "electric field gradients and quadrupole couplings", "method": {"name": "r²SCAN", "program": "dft", "known_error": "In our tests on 74 crystals, 83 quadrupole couplings of various elements lay typically 10% from the measured ones, and within 25% four times in five, though small ones can be far off."}, "notes": ["The gradients are for atoms at rest. Vzz is the tensor's principal value of largest size. A coupling is the size of eQVzz/h, for the isotope's tabulated quadrupole moment Q (Stone, IAEA, INDC(NDS)-0833, 2021). A site's number counts its element's sites in the structure's order."], "caution": "Some of these results are doubtful; see the notes after them.", "structure": {"cell": {"a": 8.458, "c": 4.326}, "sites": [["Mg", "4f", 0.3066, 0.3066, 0], ["Ag", "4g", 0.3629, 0.6371, 0], ["Ag", "8i", 0.0241, 0.6673, 0], ["Ga", "2a", 0, 0, 0]], "relaxed_in": "r²SCAN", "starting_structure": "a calculated one from the Alexandria database"}, "values": {"sites": {"Mg": {"Vzz_1e21_V_per_m2": 0.22, "asymmetry": 0.14, "isotope": "25Mg", "quadrupole_coupling_size_MHz": 1.06, "highest_NQR_line_MHz": 0.316}, "Ag1": {"Vzz_1e21_V_per_m2": null}, "Ag2": {"Vzz_1e21_V_per_m2": 2.02, "asymmetry": 0.18}, "Ga": {"Vzz_1e21_V_per_m2": -3.33, "asymmetry": 0.15, "Vzz_axis": "along c", "isotope": "69Ga", "quadrupole_coupling_size_MHz": 13.8, "highest_NQR_line_MHz": 6.91}}}, "ground_state": {"method": "r²SCAN", "program": "dft", "energy_above_hull_meV_per_atom": 2, "magnetic_order": "none"}, "notes_on_the_results": {"notes": ["In 10²¹ V/m², Vzz comes out as −0.69 (asymmetry 0.37) at Ag1. That isn't given as a value, since it changes much with the k-points.", "At Ga, a coarser mesh of k-points changes the gradient by 10%.", "By Löwdin's projections, Ga's p orbital along the axis of Vzz holds 1.09 electrons, and the two across it 1.03 each on average. These counts move charge from anions to cations, so they compare only between sites with like neighbours, and to about 0.03 electron. In our tests an imbalance of under 0.2 electron followed the gradient poorly.", "At Mg and Ag2, a coarser mesh of k-points may change the gradient by up to a quarter, or by 0.04 × 10²¹ V/m² where it is small."]}, "run_times": {"this_property": ["r²SCAN single point with electric field gradients, 2 runs (18 atoms): 9 s (300 k-points) and 16 s (648 k-points) on 16 vCPUs (AMD EPYC).", "r²SCAN single point (18 atoms, 300 k-points): 13 s on 16 vCPUs (AMD EPYC).", "Together these used 10 vCPU-minutes."]}}